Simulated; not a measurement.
{"formula": "Na5NpTe4", "space_group": "Immm", "property": "relaxed structure and formation energy", "method": {"name": "r²SCAN+rVV10", "program": "dft", "known_error": "On compounds of Pa to Cm in our tests, with or without rVV10, it missed over 50 measured formation enthalpies by 0.07 to 0.08 eV per atom and 147 volumes by 2.2% on average."}, "notes": ["A learned potential took the relaxation's first steps, and DFT finished it. No distortion of lower symmetry was looked for, except any that an order of spins or orbitals brings, so the crystal may be unstable against one.", "The values with spin–orbit coupling rest on a further run, with no atom moved and the spins started along c. All the others leave it out. With Pa to Cm we haven't tested the coupling's effect on the formation energy against measurement, and it can differ much between functionals and between programs.", "The hull is built from a list of measured and predicted phases of these elements, in the same method. Most of those were relaxed by a learned potential and then loosely by DFT, which in a few left the potential's cell as it was.", "In our tests the cohesive energies of Th to Cm missed by up to 1 eV per atom.", "A label such as Na1 counts that element's sites, in the structure's order.", "The formation energy is relative to bcc Na, α-Np and trigonal Te.", "Our list of phases has no other structure of this formula, so none was compared.", "A partly filled 5f shell has several states in r²SCAN, and a calculation can end in one that is up to 0.1 eV per atom above the lowest, with another gap and another ranking of the magnetic orders.", "The moments on neptunium are the spins alone, without the orbital moment, which opposes the spin and is usually as large or larger. The real moments on neptunium, and their order, may be quite different, or they may vanish.", "Neptunium has no stable isotope, so this crystal is radioactive.", "Its gap is called direct or indirect in the zone of the magnetic cell, which is twice as large as the crystal's primitive cell and folds its bands.", "With moments on an open 5f shell, the gap in r²SCAN+rVV10 was typically one to two thirds of HSE06's in our tests, both without spin–orbit coupling, which may narrow them.", "With spin–orbit coupling a gap in r²SCAN+rVV10 is usually too narrow, so it needn't be nearer the real one than the gap without.", "r²SCAN+rVV10 can choose the wrong magnetic order, or give one to a crystal that really has none."], "caution": "Some of these results are doubtful; see the notes after them.", "values": {"formation_energy_eV_per_atom": -1.131, "energy_above_hull_meV_per_atom": 67, "cohesive_energy_eV_per_atom": 3.19, "band_gap_eV": 1.77, "gap_is_direct": false, "least_direct_gap_eV": 1.82, "density_g_per_cm3": 4.22, "volume_Å3_per_atom": 33.9, "magnetic_order": "antiferromagnetic", "kind_of_order_is_decided_in_this_method": false, "net_moment_μB_per_formula_unit": 0.0, "formation_energy_with_spin_orbit_eV_per_atom": -1.102, "band_gap_with_spin_orbit_eV": 1.54, "dimensions_of_bonding": 3, "is_polar": false, "nearest_neighbours_Å": {"Na–Te": 3.0, "Np–Te": 3.2}, "neighbours": {"Na1": "4 Te at 3.16 Å [NaTe₄ square, angles 83 to 97°]", "Na2": "4 Te (1 at 3.00, 2 at 3.08 and 1 at 3.15 Å) [NaTe₄, with angles of 98, 101, 113 and 129°]", "Np": "6 Te (4 at 3.20 and 2 at 3.29 Å) [NpTe₆ octahedron, angles 84 to 96°]", "Te1": "4 Na (2 at 3.00 and 2 at 3.16 Å) and 2 Np at 3.20 Å", "Te2": "6 Na (4 at 3.08 and 2 at 3.15 Å) and 1 Np at 3.29 Å"}, "shortest_distances_of_other_pairs_Å": {"Na–Na": 3.42}, "lowest_mixture_of_other_formulas": [{"formula": "Na2Te", "space_group": "Fm-3m", "share_of_atoms": 0.6, "formation_energy_eV_per_atom": -1.104, "structure_is_from": "the Materials Project"}, {"formula": "NaNpTe2", "space_group": "R-3m", "share_of_atoms": 0.4, "formation_energy_eV_per_atom": -1.338, "structure_is_from": "Alexandria"}], "energy_above_that_mixture_meV_per_atom": 67}, "structure": {"cell": {"a": 4.74, "b": 8.482, "c": 16.863}, "sites": [["Na", "2a", 0, 0, 0], ["Na", "8l", 0, 0.2285, 0.3225], ["Np", "2d", 0.5, 0, 0.5], ["Te", "4h", 0, 0.2527, 0.5], ["Te", "4j", 0.5, 0, 0.305]], "relaxed_in": "r²SCAN+rVV10", "before_relaxation": {"source": "a calculated one from the Alexandria database", "space_group": "Immm", "cell": {"a": 4.766, "b": 8.511, "c": 17.141}, "sites": [["Na", "2a", 0, 0, 0], ["Na", "8l", 0, 0.2308, 0.3233], ["Np", "2d", 0.5, 0, 0.5], ["Te", "4h", 0, 0.25, 0.5], ["Te", "4j", 0.5, 0, 0.3071]]}}, "notes_on_the_results": {"notes": ["Through its 4 Te, Na1 shares edges with 2 Na and 2 Np, and corners with 8 Na (Na–Te–Na 93°) and 4 Np. Through its 4 Te, Na2 shares edges with 3 Na and 2 Np, and corners with 12 Na (Na–Te–Na 93 to 172°) and 1 Np. Through its 6 Te, Np shares edges with 10 Na and 2 Np, and corners with 8 Na.", "Its orders lie further apart than couplings of spins could put them, mostly by their fillings of the 5f orbitals, so the order is in doubt."]}, "run_times": {"relaxation_and_ground_state": ["The learned potential PET-OMat, first guess at the structure, which DFT may not use (10 atoms): 15 s on 4 vCPUs (AMD EPYC).", "r²SCAN+rVV10 single point, 6 runs (spin-polarised): from 48 s (20 atoms, 12 k-points, light settings) to 84 s (10 atoms, 24 k-points) on 4 vCPUs (Intel Xeon), summing to 6.2 min.", "r²SCAN+rVV10 single point, 5 runs (spin-polarised): from 19 s (20 atoms, 18 k-points, light settings) to 7.3 min (20 atoms, 60 k-points) on 16 vCPUs, summing to 13 min.", "r²SCAN+rVV10 relaxation (10 atoms, 24 k-points, spin-polarised, 6 steps): 94 s on 16 vCPUs (Intel Xeon).", "r²SCAN+rVV10 single point with band energies, 4 runs (20 atoms, spin-polarised): from 10 min (60 k-points, bands at 47 k-points) to 18 min (12 k-points, bands at 13 k-points) on 16 vCPUs (Intel Xeon), summing to 51 min.", "r²SCAN+rVV10+SOC single point with band energies, 2 runs (20 atoms, 12 k-points): 32 min (bands at 13 k-points) and 50 min (with a search for the band edges over many further k-points) on 16 vCPUs (Intel Xeon).", "Together these used 40 vCPU-hours."]}}